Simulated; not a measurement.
{"formula": "SrCr2(P2O7)2", "space_group": "P-1", "property": "effective masses", "method": {"name": "r²SCAN+U without spin–orbit coupling or phonons, as the bare bands' conductivity masses, averaged over each edge's carriers at 300 K", "program": "The DFT code and BoltzTraP2 26.3.1"}, "notes": ["A carrier's mass is the harmonic mean over directions.", "The distance to the next band is the least at one k-point, among the states within 0.1 eV of the edge.", "A density-of-states mass is that of one band with both spins which would hold as many carriers.", "The moments are held in their order, which a real crystal may have lost at 300 K. Another order, even of nearly the same energy, can halve or double a heavy mass.", "Values are capped at 50 mₑ. A heavier mass is only rough, and the interpolation's noise can make it far too light.", "These masses can depend strongly on the U, and with the same U two codes differed by a quarter in one of our tests. Real carriers in such a crystal may hop as small polarons, which are left out.", "Coordinates of k are in the reciprocal axes of the conventional cell.", "The remaining notes are on the crystal's structure and ground state.", "In our tests on oxides, the gap in r²SCAN with a U missed measured ones by 0.5 eV on average, and was about as often too wide as too narrow.", "r²SCAN+U can choose the wrong magnetic order, or give one to a crystal that really has none."], "caution": "Some of these results are doubtful; see the notes after them.", "structure": {"cell": {"a": 4.777, "b": 7.084, "c": 7.736, "alpha": 90.43, "beta": 92.16, "gamma": 106.69}, "sites": [["Sr", "1a", 0, 0, 0], ["Cr", "1b", 0, 0, 0.5], ["Cr", "1e", 0.5, 0.5, 0], ["P", "2i", 0.0378, 0.6229, 0.7557], ["P", "2i", 0.3813, 0.7644, 0.304], ["O", "2i", 0.0967, 0.8152, 0.6619], ["O", "2i", 0.1139, 0.3539, 0.0768], ["O", "2i", 0.1775, 0.8968, 0.2985], ["O", "2i", 0.1887, 0.5477, 0.3549], ["O", "2i", 0.316, 0.5672, 0.7897], ["O", "2i", 0.3795, 0.1856, 0.5587], ["O", "2i", 0.4859, 0.7541, 0.1182]], "relaxed_in": "r²SCAN+U (U = 1 eV on Cr)", "starting_structure": "a guess, made by putting other elements into another crystal's structure, and relaxing or resizing it with learned potentials"}, "values": {"electron_mass_mₑ": 1.9, "electron_masses_by_direction_mₑ": {"along [1−1−1]": 0.8, "at 6° from [01−1]": 3.6, "at 22° from the normal to the bc plane": 13}, "electron_density_of_states_mass_mₑ": 1.8, "effective_density_of_conduction_states_at_300_K_per_cm3": 5.9e+19, "conduction_bottom_at": "Γ", "distance_to_the_next_conduction_band_of_its_spin_eV": 0.36, "distance_to_the_conduction_bottom_of_the_other_spin_eV": 1.07, "hole_mass_mₑ": 3.5, "hole_masses_by_direction_mₑ": {"at 4° from [11−1]": 2.0, "at 12° from a": 2.9, "at 15° from [011]": "over 50"}, "hole_density_of_states_mass_mₑ": 3.8, "effective_density_of_valence_states_at_300_K_per_cm3": 1.9e+20, "valence_top_at": "zone-boundary point k = (0.5, 0, −0.5)", "distance_to_the_next_valence_band_of_its_spin_eV": 0.05, "distance_to_the_valence_top_of_the_other_spin_eV": 1.06}, "ground_state": {"method": "r²SCAN+U", "program": "dft", "energy_above_hull_meV_per_atom": 0, "magnetic_order": "ferromagnetic", "kind_of_order_is_decided_in_this_method": false}, "notes_on_the_results": {"notes": ["Holes, whose edge lies at the zone-boundary point k = (0.5, 0, −0.5): 1.98 mₑ at 4° from [11−1], 2.94 at 12° from a and 76 at 15° from [011], with a harmonic mean of 3.50. Their density-of-states mass, that of one band with both spins which would hold as many carriers as all their valleys do, is 3.80 mₑ. At the edge's own wavevector, the next band of its spin lies 0.15 eV lower. Among the states within 0.1 eV of the edge, that vertical distance falls to about 0.05 eV. The other spin's edge lies about 1.06 eV lower.", "The remaining notes are on the crystal's structure and ground state.", "The magnetic order is undecided, since the lowest states are too close to rank with confidence.", "The gap depends on the order: in r²SCAN+U and on the same k-points, another state, with opposed spins and no net moment, has a gap that is 0.24 eV wider."], "on_the_method": {"known_error": "We have no test on magnets or on bands as narrow as its holes', whose masses depend strongly on the functional and the U, and whose real carriers often hop as small polarons."}}, "run_times": {"this_property": ["r²SCAN+U single point with band energies, 5 runs (21 atoms, 180 k-points, spin-polarised): from 43 s (bands at 121 k-points) to 54 s (bands at 267 k-points) on 16 vCPUs (AMD EPYC), summing to 4.1 min.", "BoltzTraP2, band interpolation and Boltzmann transport (21 atoms, 6 bands, 651 irreducible k-points): 12 s on 4 vCPUs (AMD EPYC).", "Together these used 66 vCPU-minutes."]}}